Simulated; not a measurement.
{"formula": "ScPd9Bi2", "space_group": "P4/mmm", "property": "Bader charges", "method": {"name": "r²SCAN, with Bader's analysis of the density", "program": "our DFT code", "known_error": "In our tests on over 100 crystals, our DFT code's and VASP's mean charges of an element differed by 0.01 e in the median, and by about 0.3 e at most, in perchlorates, where our DFT code's match a calculation with all the electrons."}, "notes": ["Sites are numbered by element in the order of the structure's list, and are given only where an element's atoms differ by 0.05 e or more.", "A Bader charge is not an oxidation state: in a salt it's usually smaller, and in an alloy it also counts how the atoms share the space.", "Our own script averages the atoms' charges, and gives any maximum of the density on a bond between two like atoms of a non-metal or metalloid to those atoms.", "Electrons between the atoms, as in an electride, count as an atom's unless the density has a maximum there.", "The values leave out spin–orbit coupling."], "structure": {"cell": {"a": 4.06, "c": 12.155}, "sites": [["Sc", "1a", 0, 0, 0], ["Pd", "1c", 0.5, 0.5, 0], ["Pd", "2e", 0, 0.5, 0.5], ["Pd", "2h", 0.5, 0.5, 0.3332], ["Pd", "4i", 0, 0.5, 0.1588], ["Bi", "2g", 0, 0, 0.3276]], "relaxed_in": "r²SCAN", "starting_structure": "a calculated one from the Alexandria database"}, "values": {"mean_charges_e": {"Sc": 1.68, "Pd": -0.34, "Bi": 0.67}, "charges_of_unlike_sites_e": {"Pd1": -0.49, "Pd2": -0.22, "Pd3": -0.24, "Pd4": -0.4}, "mean_basin_volumes_Å3": {"Sc": 10.0, "Pd": 17.0, "Bi": 18.7}}, "ground_state": {"method": "r²SCAN", "program": "our DFT code", "energy_above_hull_meV_per_atom": 11, "magnetic_order": "none"}, "notes_on_the_results": {"notes": ["The remaining notes are on the crystal's structure and ground state.", "Spin–orbit coupling takes the ground state's density of states at the Fermi level from 0.36 to 0.46 per eV per atom."]}, "run_times": {"this_property": ["Our DFT code, r²SCAN single point with Bader charges (12 atoms, 432 k-points): 34 s on 4 vCPUs (AMD EPYC)."]}}